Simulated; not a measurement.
{"formula": "AgGeSiP3", "space_group": "Cm", "property": "point defect", "of": {"defect": "P on Ge's site"}, "method": {"name": "r²SCAN supercell at one k-point, searched from several starting structures in PBEsol, corrected for its size, and set against HSE06's band edges", "program": "VASP 6.6.1, with our DFT code for the band edges and the permittivity, and pydefect 0.10.1 for the correction", "known_error": "This sort of defect wasn't checked systematically, but donors' levels deeper than 0.1 eV were 0.4 eV from measured ones on average, and anion vacancies' 0.6 eV; formation energies were 0.5 eV off for Schottky and Frenkel pairs, nearly all in halides, and a like calculation of neutral oxygen vacancies was 0.8 eV off; those tests had no host whose gap r²SCAN closes."}, "notes": ["Charges from +1 to −3 were calculated, in a supercell of 54 atoms whose images lie 11.3 Å apart. There, at one mean-value k-point, away from Γ, VASP relaxed 21 defect structures with PBEsol, and then, with r²SCAN, the best at each charge that the defect held. A relaxation stops, often at its first step in the second functional, once it is predicted to gain under 4 meV more in the first or 8 meV in the second, and that gain is counted. One that runs out of steps may have up to 50 meV left. The size correction (after Kumagai and Oba) uses a static permittivity of 12.0 to 12.7 by axis, from our DFT code's perturbation theory with r²SCAN. That functional gives this crystal next to no gap, so the permittivity is a rough one, from a coarse k-mesh that avoids the points of high symmetry, and with the response to a field in HSE06.", "Only the nearest neighbours are listed, so longer bonds may be left out."], "caution": "Some of these results are doubtful; see the notes after them.", "values": {"host_band_gap_eV": 0.31, "stable_charges": [0, -1], "transition_levels": [{"charges": "0/-1", "above_valence_band_eV": 0.12, "below_conduction_band_eV": 0.2}], "formation_energy_with_fermi_level_at_valence_band_top_eV": {"+1": 1.29, "0": 1.22, "-1": 1.34, "-2": 2.14, "-3": 2.92}, "formation_energy_with_fermi_level_in_mid_gap_eV": 1.18, "growth_for_these_energies": {"favours_the_defect": "most", "chemical_potentials_from_elements_at_0_K_eV": {"P": -0.06, "Ge": -0.04}, "in_equilibrium_with": ["the phases into which the crystal would decompose, in its place", "solid SiP₂ from the Materials Project", "solid Ag₃Ge₅P₆ from the Materials Project", "solid Ag₃GeP₇ (structure by analogy)", "solid AgSi₂P₃ from our own calculations"]}, "unpaired_electrons": {"0": 1, "-1": 0}}, "structure": {"cell": {"a": 12.743, "b": 3.753, "c": 5.608, "beta": 115.89}, "sites": [["Ag", "2a", 0, 0, 0], ["Ge", "2a", 0.3336, 0, 0.3368], ["Si", "2a", 0.6635, 0, 0.665], ["P", "2a", 0.1735, 0, 0.9139], ["P", "2a", 0.5033, 0, 0.2928], ["P", "2a", 0.8218, 0, 0.5803]], "relaxed_in": "r²SCAN", "starting_structure": "a calculated one from the Open Quantum Materials Database"}, "ground_state": {"method": "r²SCAN", "program": "our DFT code", "energy_above_hull_meV_per_atom": 22, "magnetic_order": "none"}, "notes_on_the_results": {"notes": ["Aligned by the mean electrostatic potential, HSE06's valence-band top lies 0.24 eV below r²SCAN's, and its conduction-band bottom 0.15 eV above r²SCAN's, whose bands overlap by 0.08 eV with the supercell's settings. Since its bands meet or nearly do, r²SCAN's edges needn't be the same states as HSE06's, so whatever rests on them is rough. Unless it is said below, a deep level stays put while those edges move, so its depth changes by that edge's shift.", "No positive state was found to be stable in the gap (though the crossing (+1/0) lies only 0.07 eV inside the valence band).", "At a charge of 0, with one unpaired electron and 54% of the atoms' spin on two P, it has 4 P at 2.18 to 2.53 Å, where Ge had 4 P at 2.28 to 2.36 Å. At a charge of −1, it has 4 P at 2.22 to 2.58 Å, where Ge had 4 P at 2.28 to 2.36 Å, and lies 0.4 Å off the site.", "These energies put the crystal 22 meV per atom above its competing phases of other formulas, which is within the functional's error, so it is taken as level with them, which narrows the chemical potentials' range or fixes them.", "The remaining notes are on the crystal's structure and ground state.", "The ground state's bands, in r²SCAN, touch or overlap only slightly, and that functional can close a real gap."]}, "run_times": {"this_property": ["Our DFT code, r²SCAN single point (6 atoms, 72 k-points): 7 s on 4 vCPUs (Intel Xeon Platinum 8375C).", "Our DFT code, HSE06 single point with band energies, 2 runs (6 atoms, 135 k-points): 49 s (bands at 5 k-points) and 71 s (bands at 4 k-points) on 16 vCPUs (AMD EPYC).", "Our DFT code, r²SCAN single point with band energies (6 atoms, 144 k-points, bands at 4 k-points): 8 s on 4 vCPUs (Intel Xeon 6975P-C).", "Our DFT code, r²SCAN DFPT permittivity and Born charges with their ground state (6 atoms, 72 k-points): 14 s on one H100 GPU.", "Our DFT code, HSE06 DFPT permittivity and Born charges with their ground state (6 atoms, 72 k-points): 8.4 min on 16 vCPUs (Intel Xeon 6975P-C).", "Our DFT code, r²SCAN DFPT Γ-point phonons with their ground state (6 atoms, 72 k-points): 19 min on 4 vCPUs (Intel Xeon Platinum 8259CL).", "pydefect, finite-size charge corrections, 22 runs: 2 to 3 s each on 4 vCPUs (AMD EPYC), summing to 49 s.", "Its runs, timed or not, include those on the perfect crystal, and any on an element, but not those behind its hull of competing phases."]}}